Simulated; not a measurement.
{"material": "amorphous Si₆₆C₃₄ at 2.531 g/cm³", "nominal_atomic_percent": {"C": 34.0, "Si": 66.0}, "how_its_cells_were_made": "Learned potentials (NEPs) cooled 6 melts of about 100 atoms (starting temperature 3100 to 3700 K) at 7.1 to 110 K/ps, at the stated density. Of several coolings of each, the amorphous one of lowest energy was annealed by the learned potential PET-MAD. The amorphous ones were 1 from NEP89 and 5 from the NEP fitted to PBEsol. VASP, in r²SCAN+rVV10 without spin, then relaxed each glass's atoms at 0 K. Springs hindered gas molecules from forming while it was hot. The density is an input. So fast a quench leaves far more dangling bonds than a real film has, and the composition may really crystallise or unmix.", "cell": "Number 2 of 6. One cell's values scatter about the glass's.", "atoms_in_the_cell": {"C": 34, "Si": 66}, "structure": {"method": "A learned potential's quench, last relaxed in r²SCAN+rVV10 by our DFT code.", "cubic_cell_side_angstrom": 11.406, "positions_angstrom": {"C": [[0.72, 7.65, 8.05], [1.61, 9.93, 5.86], [2.11, 2.78, 0.1], [4.01, 0.23, 6.6], [9.0, 7.61, 8.09], [5.21, 9.5, 10.68], [2.8, 5.54, 1.45], [10.7, 7.95, 5.33], [10.15, 3.54, 3.09], [7.25, 4.32, 4.6], [4.33, 9.4, 4.44], [2.46, 10.13, 8.95], [3.18, 7.32, 10.07], [1.16, 1.15, 7.66], [0.1, 0.28, 10.51], [4.04, 5.12, 5.89], [0.78, 8.67, 11.17], [10.56, 0.99, 5.1], [2.18, 7.27, 4.16], [5.7, 6.73, 0.47], [4.93, 6.3, 3.36], [2.8, 11.2, 0.74], [10.99, 2.88, 10.05], [3.58, 7.88, 7.01], [7.88, 5.13, 7.39], [6.43, 7.42, 5.65], [0.78, 9.61, 2.78], [0.17, 1.14, 1.9], [0.61, 5.63, 10.6], [6.01, 6.79, 8.77], [2.45, 0.61, 3.93], [1.47, 4.33, 7.8], [3.41, 8.38, 1.58], [10.36, 10.35, 7.04]], "Si": [[10.32, 8.31, 0.16], [7.77, 3.61, 6.33], [3.68, 9.06, 9.81], [0.97, 2.81, 6.76], [10.54, 6.08, 5.61], [7.19, 8.26, 4.01], [3.81, 6.89, 0.49], [5.72, 5.74, 4.98], [9.41, 8.82, 4.26], [2.05, 8.92, 7.45], [4.05, 4.76, 2.63], [9.84, 0.36, 1.88], [1.45, 6.35, 2.62], [1.5, 8.4, 1.52], [6.91, 2.94, 3.22], [10.33, 9.51, 2.29], [0.95, 8.71, 4.53], [7.49, 0.3, 6.33], [9.62, 0.28, 11.03], [9.31, 0.23, 7.94], [3.47, 1.64, 0.3], [1.6, 4.46, 0.5], [8.32, 4.77, 10.7], [5.02, 8.66, 6.07], [0.56, 1.85, 0.11], [6.36, 0.99, 4.4], [6.41, 6.72, 2.28], [1.42, 10.41, 10.66], [0.12, 4.47, 9.23], [9.41, 10.84, 5.41], [10.03, 2.57, 6.16], [4.12, 6.73, 8.49], [8.92, 2.57, 2.01], [0.39, 11.32, 6.35], [7.31, 6.97, 7.3], [6.59, 5.0, 0.78], [5.87, 10.91, 9.56], [5.3, 3.18, 1.51], [9.61, 5.74, 7.82], [3.44, 4.62, 7.7], [4.49, 1.41, 9.62], [5.58, 10.63, 7.19], [9.31, 2.68, 10.92], [10.37, 5.93, 0.18], [9.28, 4.45, 4.5], [4.29, 9.95, 1.05], [3.77, 7.89, 3.39], [1.26, 7.29, 9.93], [3.65, 3.69, 4.73], [2.85, 6.57, 5.78], [10.48, 8.48, 7.23], [6.32, 7.78, 10.44], [1.87, 2.27, 4.53], [4.78, 1.87, 5.91], [11.25, 2.05, 3.54], [5.21, 3.12, 8.17], [11.22, 1.32, 8.98], [8.62, 8.37, 9.84], [11.18, 4.75, 2.06], [1.61, 11.36, 2.4], [8.16, 10.63, 9.64], [3.13, 10.78, 5.1], [2.89, 0.43, 8.14], [6.77, 4.96, 8.89], [1.0, 5.98, 6.96], [5.7, 10.2, 3.38]]}}, "density": {"method": "It's an input.", "g_per_cm3": 2.53}, "pressure": {"method": "The static pressure at that density, in r²SCAN+rVV10 by our DFT code.", "known_error": "It was within 1.5 GPa of VASP's in 19 films. It depends on the quench, and isn't a prediction of a deposited film's stress.", "gpa": -5.6}, "thermal_conductivity": {"method": "Calculated by the harmonic theory of Allen and Feldman, in r²SCAN+rVV10 without spin, by our plane-wave PAW DFT code. That relaxed the cell's atoms again at its volume, to 0.003 eV/Å, and found its force constants by perturbation theory, at 500 eV and the k-point (¼, ¼, ¼). They were interpolated to 4×4×4 wavevectors. The long-ranged forces of the Born charges are left out in this cell, where the filled and empty levels at that k-point, which may be a defect's, lie within 0.5 eV, and the levels there are smeared by 0.05 eV. A mode's diffusivity sums its couplings to the others by the heat flux, and we gave that sum's delta function a Gaussian's standard deviation of 1.4 meV, which is four spacings of the lower half of the modes. The modes have Bose–Einstein statistics, and the structure is frozen at every temperature. Anharmonicity, the long free paths of sound waves, any electrons' heat and a film's interfaces are left out.", "known_error": "It failed its check, and can read far too low. For 17 films of silicon nitride, silicon and carbon at room temperature, it gave a median 0.7 of the measured value, and 0.4 to 1.0 for eight in ten. It told them apart no better than one constant does. Hydrogenated silicon came out at a third of the measured value, and a bulk diamond-like carbon at under a tenth. Three carbon films read 0.8 to 1.5 at room temperature, and 0.4 to 0.9 at 100 K.", "cautions": ["Some of these results are doubtful; see the notes after them."], "at_300_k_w_per_m_k": 0.89, "along_x_y_and_z_at_300_k_w_per_m_k": [0.812, 0.915, 0.942], "by_temperature_w_per_m_k": {"100 K": 0.429, "150 K": 0.628, "200 K": 0.755, "250 K": 0.836, "300 K": 0.89, "400 K": 0.952, "500 K": 0.985, "600 K": 1.0}, "notes_on_the_results": {"cautions": ["In this cell, halving or doubling the Gaussian changes the value at 100 K by 20%."]}}, "run_times": ["r²SCAN+rVV10 relaxation, perturbation theory and Allen–Feldman sums in our DFT code (100 atoms): 587 s on 16 vCPUs (AMD EPYC)."]}